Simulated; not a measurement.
{"material": "Ni(001) on CaF₂(111) (fluorite structure)", "family": "metal films on oxides and halides", "design": {"metal": "Ni(001)", "substrate": "CaF2(111)"}, "interface": "Ni(001) on CaF₂(111) (fluorite structure)", "metal_structure": "fcc", "model": "A clean film on a clean face, at 0 K. It is strained to a common cell with at least six of its atoms to a layer, and never to a smaller one or a multiple of that, even where the two lattices match, so it usually meets the face at many different sites. The work of adhesion is the work to part them, or twice the metal's surface energy if that is less. The contact angle follows from it by the Young–Dupré equation.", "method": "r²SCAN+rVV10 with PAW at 450 eV, in the DFT code. The learned potential PET-MAD searched for the face's reconstruction and the film's placing, and DFT relaxed the lowest that it found, with the ceramic's lower half held and the film's outer layers rigid. There is no dipole correction. Each material's crystal and surface energy, and an insulator's band edges, were calculated once beforehand, and aren't among this design's timed runs.", "check_against_measurements": {"summary": "The work of adhesion was compared with published wetting, mostly read at second hand (Harding 1970, Ogino 1973, Li 1992, Gladkikh 2015, and others). Nearly all is of liquid drops, whose works were divided by 0.78, the median ratio of the liquids' measured tensions to the calculated surface energies. On 46 pairs, changes were 0.73 J/m² off, against 0.84 for predicting none, but changes of substrate alone were no better than predicting none, and Fe, Co and Ni on silica came out about 1 J/m² too low. So the least change is supported only for a change of metal. A single contact angle, fitted to all pairs, does better, at 0.60. Pairs that reacted in the laboratory were left out, though some are allowed here, such as Ti on MgO. The angle was not scored, and the height and the barrier are unchecked. Three pairs that were found later, on Y₂O₃ and BaTiO₃, were missed by 0.4 to 0.6 J/m², and leave those figures nearly as they are. Only 16 of the listed crystals were compared, so the rest are unchecked, as are films of Sb, Bi and compounds.", "properties": {"work of adhesion": {"bar": "missed, with an error in a change of 0.73 J/m² where at most 0.45 was allowed, and 73% of signs right where 80% were needed", "least_change_taken_as_resolved": "0.8 J/m²"}}, "failed": {"a work of adhesion's change between two substrates": "an error in a change of 0.68 J/m², against a bar of 0.45 and 0.60 for predicting no change"}}, "warnings": ["The pair was screened for reactions by a potential with no spin, which can miss this metal's."], "work_of_adhesion_J_per_m2": 0.61, "work_to_part_J_per_m2": 0.61, "work_to_part_before_sides_relax_J_per_m2": 0.76, "work_to_part_by_PET_MAD_J_per_m2": 0.39, "contact_angle_degrees": 142, "metal_surface_energy_J_per_m2": 2.91, "ceramic_surface_energy_mean_of_both_faces_J_per_m2": 0.6, "first_layer_above_highest_ceramic_atom_angstrom": 2.15, "first_layer_to_nearest_ceramic_atom": {"Ni–F": {"least_angstrom": 2.1, "mean_angstrom": 2.65}, "Ni–Ca": {"least_angstrom": 3.11, "mean_angstrom": 3.33}}, "area_angstrom2": 88.9, "film_principal_strains": [0.0126, -0.0256], "angle_as_laid_between_film_shortest_in_plane_bond_and_face_shortest_repeat_degrees": 5.2, "k_mesh": [3, 3, 1], "electron_barrier_with_HSE06_edges_eV": 3.69, "ceramic_HSE06_gap_on_its_mesh_eV": 9.53, "barrier_range_over_the_middle_atoms_eV": 0.22, "barrier_definition": "The bulk's HSE06 conduction edge, lined up on the electrostatic potential at the slab's middle atoms, less the slab's r²SCAN+rVV10 Fermi level. The range is the span of those atoms' line-ups. That span is between single sites of a thin, relaxed slab, and isn't the mean's error. In 101 test designs the innermost atoms alone moved the mean by at most about 0.25 eV.", "bulk_HSE06_and_r2SCAN_edges_seconds_on_16_CPUs": 4, "structure_relaxed_by_PET_MAD": {"cell_angstrom": [[-9.574, 3.317, 0.0], [-7.66, -6.633, 0.0], [0.0, 0.0, 26.311]], "elements": ["F", "F", "F", "F", "F", "F", "F", "Ca", "Ca", "Ca", "Ca", "Ca", "Ca", "Ca", "F", "F", "F", "F", "F", "F", "F", "F", "F", "F", "F", "F", "F", "F", "Ca", "Ca", "Ca", "Ca", "Ca", "Ca", "Ca", "F", "F", "F", "F", "F", "F", "F", "F", "F", "F", "F", "F", "F", "F", "Ca", "Ca", "Ca", "Ca", "Ca", "Ca", "Ca", "F", "F", "F", "F", "F", "F", "F", "Ni", "Ni", "Ni", "Ni", "Ni", "Ni", "Ni", "Ni", "Ni", "Ni", "Ni", "Ni", "Ni", "Ni", "Ni", "Ni", "Ni", "Ni", "Ni", "Ni", "Ni", "Ni", "Ni", "Ni", "Ni", "Ni", "Ni", "Ni", "Ni", "Ni", "Ni", "Ni", "Ni", "Ni", "Ni", "Ni", "Ni", "Ni", "Ni", "Ni", "Ni", "Ni", "Ni", "Ni", "Ni", "Ni", "Ni", "Ni", "Ni", "Ni", "Ni", "Ni", "Ni", "Ni", "Ni", "Ni", "Ni", "Ni", "Ni", "Ni"], "positions_angstrom": [[-9.57, -1.105, 5.5], [-7.655, 2.212, 5.5], [-5.74, -1.105, 5.5], [-11.485, -4.422, 5.5], [-1.91, -1.105, 5.5], [-7.655, -4.422, 5.5], [-13.4, -1.105, 5.5], [-11.488, -2.213, 6.313], [-9.573, 1.104, 6.313], [-7.658, -2.213, 6.313], [-5.743, 1.104, 6.313], [-3.828, -2.213, 6.313], [-9.573, -5.53, 6.313], [-15.318, -2.213, 6.313], [-13.402, -3.317, 7.116], [-11.487, -0.0, 7.116], [-9.572, -3.317, 7.116], [-7.657, -0.0, 7.116], [-5.742, -3.317, 7.116], [-3.827, -0.0, 7.116], [-17.232, -3.317, 7.116], [-11.489, -2.211, 8.659], [-9.574, 1.105, 8.659], [-7.659, -2.211, 8.659], [-5.744, 1.105, 8.659], [-3.829, -2.211, 8.659], [-9.574, -5.528, 8.659], [-15.319, -2.211, 8.659], [-13.404, -3.317, 9.454], [-11.489, 0.0, 9.454], [-9.574, -3.317, 9.454], [-7.66, 0.0, 9.454], [-5.745, -3.317, 9.454], [-3.83, 0.0, 9.454], [0.0, 0.0, 9.454], [-9.594, -1.101, 10.294], [-7.682, 2.216, 10.271], [-5.712, -1.1, 10.318], [-11.482, -4.438, 10.322], [-1.933, -1.078, 10.332], [-7.642, -4.434, 10.297], [-13.397, -1.094, 10.301], [-13.433, -3.335, 11.826], [-11.491, 0.079, 11.897], [-9.523, -3.323, 11.852], [-7.646, -0.007, 11.821], [-5.76, -3.315, 11.881], [-3.821, 0.016, 11.995], [-9.601, 3.311, 11.903], [-9.594, -1.109, 12.597], [-7.679, 2.205, 12.561], [-5.754, -1.086, 12.634], [-11.487, -4.384, 12.645], [-1.915, -1.09, 12.691], [-7.636, -4.404, 12.616], [-13.397, -1.123, 12.603], [-11.491, -2.2, 13.27], [-9.448, 1.036, 13.514], [-7.668, -2.123, 13.492], [-5.862, 1.188, 13.52], [-3.937, -2.295, 13.53], [-9.484, -5.424, 13.541], [-15.302, -2.28, 13.478], [-16.274, -0.521, 15.674], [-9.935, -2.72, 15.666], [-18.494, -1.632, 15.536], [-13.046, -1.636, 15.707], [-12.04, -3.835, 15.729], [-11.087, -6.068, 15.706], [-15.234, -2.71, 15.483], [-14.162, -4.979, 15.505], [-13.198, -7.189, 15.718], [-17.442, -3.805, 15.676], [-16.453, -6.016, 15.495], [-7.735, -1.647, 15.489], [-19.556, -4.921, 15.74], [-10.939, -0.514, 15.699], [-14.058, 0.592, 15.533], [-6.139, -2.183, 17.314], [-9.285, -1.074, 17.303], [-8.311, -3.295, 17.305], [-12.523, 0.04, 17.358], [-11.479, -2.175, 17.377], [-10.453, -4.398, 17.354], [-14.675, -1.059, 17.314], [-13.7, -3.283, 17.314], [-12.668, -5.491, 17.36], [-16.842, -2.178, 17.306], [-15.786, -4.386, 17.26], [-14.86, -6.598, 17.268], [-19.014, -3.269, 17.359], [-17.959, -5.498, 17.351], [-21.197, -4.401, 17.367], [-16.276, -0.519, 19.077], [-9.893, -2.73, 19.077], [-18.446, -1.625, 19.077], [-13.085, -1.625, 19.077], [-12.063, -3.836, 19.077], [-11.042, -6.047, 19.077], [-15.255, -2.73, 19.077], [-14.234, -4.942, 19.077], [-13.212, -7.153, 19.077], [-17.425, -3.836, 19.077], [-16.404, -6.047, 19.077], [-7.723, -1.625, 19.077], [-19.595, -4.942, 19.077], [-10.914, -0.519, 19.077], [-14.106, 0.586, 19.077], [-6.127, -2.178, 20.811], [-9.319, -1.072, 20.811], [-8.297, -3.283, 20.811], [-12.51, 0.034, 20.811], [-11.489, -2.178, 20.811], [-10.468, -4.389, 20.811], [-14.68, -1.072, 20.811], [-13.659, -3.283, 20.811], [-12.638, -5.494, 20.811], [-16.851, -2.178, 20.811], [-15.829, -4.389, 20.811], [-14.808, -6.6, 20.811], [-19.021, -3.283, 20.811], [-18.0, -5.494, 20.811], [-21.191, -4.389, 20.811]]}, "structure_relaxed_by_DFT": {"cell_angstrom": [[-9.574, 3.317, 0.0], [-7.66, -6.633, 0.0], [0.0, 0.0, 26.311]], "elements": ["F", "F", "F", "F", "F", "F", "F", "Ca", "Ca", "Ca", "Ca", "Ca", "Ca", "Ca", "F", "F", "F", "F", "F", "F", "F", "F", "F", "F", "F", "F", "F", "F", "Ca", "Ca", "Ca", "Ca", "Ca", "Ca", "Ca", "F", "F", "F", "F", "F", "F", "F", "F", "F", "F", "F", "F", "F", "F", "Ca", "Ca", "Ca", "Ca", "Ca", "Ca", "Ca", "F", "F", "F", "F", "F", "F", "F", "Ni", "Ni", "Ni", "Ni", "Ni", "Ni", "Ni", "Ni", "Ni", "Ni", "Ni", "Ni", "Ni", "Ni", "Ni", "Ni", "Ni", "Ni", "Ni", "Ni", "Ni", "Ni", "Ni", "Ni", "Ni", "Ni", "Ni", "Ni", "Ni", "Ni", "Ni", "Ni", "Ni", "Ni", "Ni", "Ni", "Ni", "Ni", "Ni", "Ni", "Ni", "Ni", "Ni", "Ni", "Ni", "Ni", "Ni", "Ni", "Ni", "Ni", "Ni", "Ni", "Ni", "Ni", "Ni", "Ni", "Ni", "Ni", "Ni", "Ni"], "positions_angstrom": [[-9.57, -1.105, 5.5], [-7.655, 2.212, 5.5], [-5.74, -1.105, 5.5], [-11.485, -4.422, 5.5], [-1.91, -1.105, 5.5], [-7.655, -4.422, 5.5], [-13.4, -1.105, 5.5], [-11.488, -2.213, 6.313], [-9.573, 1.104, 6.313], [-7.658, -2.213, 6.313], [-5.743, 1.104, 6.313], [-3.828, -2.213, 6.313], [-9.573, -5.53, 6.313], [-15.318, -2.213, 6.313], [-13.402, -3.317, 7.116], [-11.487, -0.0, 7.116], [-9.572, -3.317, 7.116], [-7.657, -0.0, 7.116], [-5.742, -3.317, 7.116], [-3.827, -0.0, 7.116], [-17.232, -3.317, 7.116], [-11.489, -2.211, 8.659], [-9.574, 1.105, 8.659], [-7.659, -2.211, 8.659], [-5.744, 1.105, 8.659], [-3.829, -2.211, 8.659], [-9.574, -5.528, 8.659], [-15.319, -2.211, 8.659], [-13.404, -3.317, 9.454], [-11.489, 0.0, 9.454], [-9.574, -3.317, 9.454], [-7.66, 0.0, 9.454], [-5.745, -3.317, 9.454], [-3.83, 0.0, 9.454], [0.0, 0.0, 9.454], [-9.591, -1.106, 10.245], [-7.679, 2.21, 10.225], [-5.727, -1.103, 10.262], [-11.486, -4.428, 10.267], [-1.923, -1.085, 10.266], [-7.641, -4.437, 10.245], [-13.4, -1.103, 10.254], [-13.445, -3.346, 11.765], [-11.492, 0.086, 11.809], [-9.513, -3.334, 11.781], [-7.654, -0.011, 11.758], [-5.761, -3.316, 11.805], [-3.817, 0.003, 11.863], [-9.6, 3.308, 11.822], [-9.596, -1.113, 12.57], [-7.678, 2.2, 12.539], [-5.751, -1.082, 12.607], [-11.491, -4.406, 12.619], [-1.914, -1.093, 12.668], [-7.637, -4.408, 12.592], [-13.396, -1.125, 12.58], [-11.49, -2.208, 13.12], [-9.466, 1.05, 13.419], [-7.666, -2.136, 13.4], [-5.839, 1.143, 13.406], [-3.923, -2.28, 13.433], [-9.515, -5.45, 13.441], [-15.313, -2.268, 13.382], [-16.273, -0.525, 15.66], [-9.921, -2.713, 15.658], [-18.466, -1.613, 15.492], [-13.059, -1.643, 15.692], [-12.044, -3.836, 15.702], [-11.077, -6.065, 15.676], [-15.232, -2.733, 15.432], [-14.175, -4.968, 15.479], [-13.201, -7.185, 15.696], [-17.436, -3.806, 15.664], [-16.441, -6.03, 15.459], [-7.718, -1.626, 15.439], [-19.563, -4.921, 15.708], [-10.941, -0.513, 15.676], [-14.07, 0.578, 15.47], [-6.13, -2.182, 17.289], [-9.288, -1.07, 17.284], [-8.302, -3.292, 17.285], [-12.523, 0.041, 17.327], [-11.478, -2.175, 17.352], [-10.45, -4.396, 17.322], [-14.672, -1.063, 17.292], [-13.694, -3.289, 17.299], [-12.656, -5.495, 17.328], [-16.839, -2.177, 17.284], [-15.789, -4.389, 17.25], [-14.851, -6.602, 17.256], [-19.008, -3.269, 17.33], [-17.965, -5.496, 17.319], [-21.195, -4.401, 17.337], [-16.273, -0.52, 19.076], [-9.89, -2.731, 19.076], [-18.444, -1.625, 19.076], [-13.082, -1.625, 19.076], [-12.061, -3.836, 19.076], [-11.039, -6.047, 19.076], [-15.252, -2.731, 19.076], [-14.231, -4.942, 19.076], [-13.21, -7.153, 19.076], [-17.422, -3.836, 19.076], [-16.401, -6.047, 19.076], [-7.72, -1.625, 19.076], [-19.593, -4.942, 19.076], [-10.912, -0.52, 19.076], [-14.103, 0.586, 19.076], [-6.124, -2.178, 20.809], [-9.316, -1.072, 20.809], [-8.295, -3.283, 20.809], [-12.507, 0.033, 20.809], [-11.486, -2.178, 20.809], [-10.465, -4.389, 20.809], [-14.678, -1.072, 20.809], [-13.656, -3.283, 20.809], [-12.635, -5.495, 20.809], [-16.848, -2.178, 20.809], [-15.827, -4.389, 20.809], [-14.805, -6.6, 20.809], [-19.018, -3.283, 20.809], [-17.997, -5.495, 20.809], [-21.188, -4.389, 20.809]]}, "run_times": ["search of a film's placings with PET-MAD (123 atoms): 86 s on 16 vCPUs (AMD EPYC).", "r²SCAN+rVV10 relaxation of a slab (123 atoms): 370 s on 60 vCPUs (AMD EPYC).", "r²SCAN+rVV10 relaxation of a slab, 4 runs (60 to 63 atoms): 28 to 355 s each on 16 vCPUs (AMD EPYC).", "r²SCAN+rVV10 levels of a slab (123 atoms): 257 s on 60 vCPUs (AMD EPYC)."]}